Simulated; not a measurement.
{"formula": "AgAu4Ga", "space_group": "Imma", "property": "plasma frequency and Fermi velocity", "method": {"name": "r²SCAN", "program": "The DFT code and BoltzTraP2 26.3.1", "known_error": "In our tests on 28 metals, its plasma frequencies missed the measured ones by 13% in the median and were mostly too high, most of all in the magnets Fe and FeSn, at 1.7 and 2.6 times the measured."}, "notes": ["BoltzTraP2 interpolated the bands from 6188 irreducible k-points. The sums over the Fermi surface are at 300 K, without spin–orbit coupling. The plasma frequency is Drude's, unscreened. All electrons are taken to have one mean free path λ, which isn't calculated. Correlations that make electrons heavier are left out."], "structure": {"cell": {"a": 4.695, "b": 16.694, "c": 5.377}, "sites": [["Ag", "4e", 0, 0.25, 0.4076], ["Au", "8h", 0, 0.0808, 0.4212], ["Au", "8h", 0, 0.1639, 0.9059], ["Ga", "4a", 0, 0, 0]], "relaxed_in": "r²SCAN", "starting_structure": "a calculated one from the Alexandria database"}, "values": {"plasma_frequency_eV": 6.88, "rms_fermi_velocity_1e5_m_per_s": 10.3, "resistivity_times_mean_free_path_1e-16_ohm_m2": 11.2, "lowest_plasma_frequency_eV": 6.38, "highest_plasma_frequency_eV": 7.76, "resistivity_times_mean_free_path_along_best_axis_1e-16_ohm_m2": 9.22, "resistivity_times_mean_free_path_along_worst_axis_1e-16_ohm_m2": 12.7}, "ground_state": {"method": "r²SCAN", "program": "dft", "energy_above_hull_meV_per_atom": 48, "magnetic_order": "none"}, "notes_on_the_results": {"notes": ["The plasma frequency is 7.76 eV along a, 6.43 along b and 6.38 along c, with a root mean square of 6.88. On their own k-mesh, these sums have 0.30 states per eV and atom at the Fermi level.", "The resistivity times λ is 9.22 × 10⁻¹⁶ Ω m² along a, 12.3 along b and 12.7 along c, with a harmonic mean of 11.2.", "The remaining notes are on the crystal's structure and ground state.", "The crystal's relaxation began in space group C2/c with 12 atoms in the primitive cell, and ended within 0.03 Å of the higher symmetry of space group Imma."]}, "run_times": {"this_property": ["r²SCAN single point with band energies, 19 runs (12 atoms, 224 k-points): from 18 s (bands at 671 k-points) to 85 s (bands at 773 k-points) on 16 vCPUs, summing to 15 min.", "BoltzTraP2, band interpolation and Boltzmann transport, 4 runs (12 atoms, 7 bands): from 14 s (115 irreducible k-points) to 32 s (2,014 irreducible k-points) on 4 vCPUs (AMD EPYC), summing to 78 s.", "BoltzTraP2, band interpolation and Boltzmann transport (12 atoms, 7 bands, 6,188 irreducible k-points): 1.8 min on 32 vCPUs (AMD EPYC).", "Together these used 5.1 vCPU-hours."]}}